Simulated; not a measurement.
{"formula": "InAl2N3", "space_group": "Cc", "property": "elastic stiffness", "method": {"name": "r²SCAN, from the stresses under strains of about 1% with the atoms relaxed, at 0 K", "program": "dft", "known_error": "In our tests of r²SCAN on semiconductors and insulators without moments, the bulk modulus was typically 6% from the measured one (167 crystals), and the shear modulus 4%, mostly too high (57)."}, "notes": ["The constants are the independent ones, in Voigt's notation, with x along a and y in the plane of a and b.", "The first three moduli are a polycrystal's, as Hill's means of Reuss's and Voigt's bounds, and they give the sound speeds and the Debye temperature. The hydrostatic bulk modulus is a single crystal's, in the limit of zero pressure. The minimum conductivity is Cahill's estimate of what vibrations alone would carry in the same solid fully disordered, at high temperature, and isn't the crystal's.", "An elastically stable crystal can still have unstable vibrations.", "The remaining notes are on the crystal's structure and ground state.", "The gap in r²SCAN is typically 20 to 30% too narrow, by our tests."], "structure": {"cell": {"a": 5.59, "b": 9.73, "c": 5.554, "beta": 108.9}, "sites": [["In", "4a", 0, 0.0875, 0], ["Al", "4a", 0.0003, 0.4175, 0.9971], ["Al", "4a", 0.4979, 0.2444, 0.9965], ["N", "4a", 0.3524, 0.3987, 0.0962], ["N", "4a", 0.3589, 0.2309, 0.6312], ["N", "4a", 0.407, 0.0811, 0.1343]], "relaxed_in": "r²SCAN", "starting_structure": "a calculated one from the Alexandria database"}, "values": {"bulk_modulus_GPa": 184, "shear_modulus_GPa": 101, "young_modulus_GPa": 256, "poisson_ratio": 0.27, "elastically_stable": true, "elastic_constants_GPa": {"C11": 357, "C12": 118, "C13": 81.9, "C22": 355, "C23": 87.6, "C33": 370, "C44": 90.5, "C55": 84.3, "C66": 118, "C15": 45.9, "C25": -40.9, "C35": 0.3, "C46": -43.0}, "density_g_per_cm3": 4.9, "hydrostatic_bulk_modulus_GPa": 184, "bulk_modulus_bounds_GPa": [184, 184], "shear_modulus_bounds_GPa": [90.3, 112], "universal_anisotropy_index": 1.2, "bulk_over_shear_modulus": 1.82, "young_moduli_along_x_y_z_GPa": [268, 268, 339], "linear_compressibilities_along_x_y_z_per_TPa": [1.81, 1.73, 1.89], "longitudinal_sound_speed_km_per_s": 8.07, "transverse_sound_speed_km_per_s": 4.54, "mean_sound_speed_km_per_s": 5.05, "debye_temperature_K": 658, "minimum_lattice_thermal_conductivity_W_per_m_K": 1.8}, "ground_state": {"method": "r²SCAN", "program": "dft", "energy_above_hull_meV_per_atom": 50, "magnetic_order": "none"}, "notes_on_the_results": {"notes": ["The remaining notes are on the crystal's structure and ground state.", "Another structure of this formula, one from the Materials Project in space group Cmc2_1, lies 42 meV per atom below the crystal."]}, "run_times": {"this_property": ["r²SCAN relaxation in a fixed cell for the elastic constants, 8 runs (12 atoms, 135 k-points, 4 steps): 11 to 17 s each on 16 vCPUs (AMD EPYC), summing to 1.8 min."]}}